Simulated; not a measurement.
{"material": "amorphous In₆₇Zn₁₈Sn₁₅ oxide", "family": "amorphous oxide semiconductors", "design": {"base": "In", "second": "Zn", "second_percent": 18, "third": "Sn", "third_percent": 15, "fourth": null, "fourth_percent": 0}, "nominal_atomic_percent": {"In": 26.96, "O": 59.76, "Sn": 6.04, "Zn": 7.24}, "method": "One cell of this glass, which learned potentials quenched from the melt and DFT then relaxed. One cell's values scatter about the glass's. Springs kept the hot anions from pairing. So fast a quench leaves more disorder than a real glass has, and the composition may really crystallise or unmix. VASP then calculated the cells in r²SCAN+rVV10 at one k-point, without spin. A cell counts as relaxed if no force is over 0.15 eV/Å. A learned potential proposes how the ions follow a strain or a field, and directions in which it slides are pinned. That can leave one cell's modulus a fifth too high. The moduli are Voigt's averages, an upper bound. Neighbours are counted within 1.32 times the cation's usual distance to its three nearest anions, and their means are over the cations. The mean bond length averages each kind of bond's median. The formation energy is from the elements' crystals and molecules, whose runs had their own cutoff and k-meshes, with no correction. The electrons' responses are plain r²SCAN's. ε∞ is from our DFT code, by perturbation theory on a 3×3×3 mesh, with the cells as VASP had relaxed them. The ions' part of κ is VASP's, with Born charges from a finite field at one k-point. The spectrum is VASP's, of independent electrons on a 3×3×3 mesh, with the empty bands raised by HSE06's shift. Tauc's line is fitted where α is 30,000 to 200,000 per cm, and no gap is given where it ends well below the cells' lowest transitions. The index is at 633 nm, from our DFT code's ε∞, with that spectrum's dispersion.", "check_against_measurements": {"summary": "Against measurements on dense films and bulk glasses of oxides and oxynitrides, this method's mean error, and its root-mean-square error in a change, were: density 1% low and 5% (45 cases); Young's modulus 18% low and 21% (29 cases); index 1% high and 3% (34 cases); dielectric constant κ 3% low and 37% (76 cases); Tauc gap 13% low and 23% (31 cases, and 1 with no value). Over amorphous materials of all sorts, they were 1% high and 2% for 50 bond lengths, and 1% high and 13% for 53 coordination numbers. No formation energy or thermal conductivity was compared. Those cases had ε∞ from VASP's finite field at one k-point, so the index and κ with our DFT code's ε∞ haven't been compared with measurements.", "properties": {"density": {"bar": "met", "least_change_taken_as_resolved": "12%"}, "Young's modulus": {"bar": "missed, with an error in a change of 21% (23% among films), against a bar of 11% and 64% for predicting no change", "least_change_taken_as_resolved": "26%"}, "refractive index": {"bar": "missed, with an error in a change of 4.1% among films, against a bar of 3.5% and 19% for predicting no change", "least_change_taken_as_resolved": "7%"}, "dielectric constant κ": {"bar": "missed, with an error in a change of 37% (45% among films), against a bar of 15% and 90% for predicting no change", "least_change_taken_as_resolved": "57%"}, "mean bond length": {"bar": "missed, with an error in a change of 2.7% among films, against a bar of 2% and 22% for predicting no change", "least_change_taken_as_resolved": "4%"}, "mean coordination number": {"bar": "missed, with an error in a change of 13% (15% among films), against a bar of 10% and 69% for predicting no change", "least_change_taken_as_resolved": "17%"}}}, "atoms_in_the_cell": {"In": 26, "O": 58, "Sn": 6, "Zn": 7}, "density_g_per_cm3": 6.643, "youngs_modulus_gpa": 106.352, "mean_coordination": 5.436, "mean_bond_length_angstrom": 2.127, "formation_energy_ev_per_atom": -1.749, "static_dielectric_constant": 14.249, "refractive_index": 2.184, "bulk_modulus_gpa": 103.199, "shear_modulus_gpa": 40.035, "electronic_dielectric_constant": 4.46, "hse06_gap_between_levels_at_gamma_ev": 2.033, "failures": [], "structure_from_the_learned_potential": {"cubic_cell_side_angstrom": 10.838, "positions_angstrom": {"In": [[3.169, 9.378, 3.141], [9.937, 0.537, 8.11], [6.43, 5.339, 6.23], [3.171, 7.203, 8.276], [5.484, 8.94, 5.614], [4.945, 10.492, 8.505], [2.241, 10.103, 6.515], [6.097, 0.347, 2.782], [6.372, 7.618, 8.956], [4.549, 4.225, 8.634], [3.308, 1.296, 1.124], [3.922, 6.252, 0.691], [2.1, 1.458, 8.951], [2.072, 3.706, 6.152], [0.868, 1.355, 4.075], [9.746, 3.225, 6.26], [8.997, 5.709, 9.098], [6.393, 3.308, 0.895], [8.796, 8.499, 3.316], [5.898, 6.497, 3.287], [4.749, 1.679, 5.881], [8.054, 10.479, 10.821], [7.132, 2.381, 8.175], [0.068, 10.122, 1.358], [9.501, 2.98, 10.144], [0.561, 6.668, 6.06]], "O": [[7.375, 1.365, 4.026], [8.068, 6.477, 2.798], [1.698, 6.982, 4.249], [0.267, 4.674, 5.746], [3.216, 5.487, 9.711], [5.832, 7.135, 1.325], [5.698, 2.894, 9.75], [2.645, 5.813, 6.634], [10.646, 5.163, 2.49], [7.47, 1.321, 1.219], [0.146, 2.196, 8.848], [4.928, 5.167, 4.546], [1.919, 2.392, 2.613], [4.437, 7.94, 10.005], [6.176, 0.766, 7.15], [8.049, 7.304, 10.167], [10.568, 8.201, 2.158], [9.971, 2.895, 3.988], [6.674, 8.936, 7.347], [2.22, 2.704, 10.805], [7.86, 9.491, 4.958], [4.968, 10.748, 4.63], [10.056, 9.871, 10.334], [4.594, 10.162, 1.772], [3.5, 0.192, 10.029], [0.784, 1.94, 6.055], [9.65, 7.403, 5.062], [1.442, 8.25, 7.053], [3.425, 0.831, 7.314], [1.019, 10.507, 8.252], [2.664, 3.384, 8.13], [4.001, 8.995, 7.217], [5.046, 4.754, 1.777], [2.725, 7.828, 1.659], [10.077, 0.232, 3.022], [0.075, 4.593, 10.506], [10.206, 2.299, 1.173], [1.94, 10.386, 4.493], [8.211, 4.526, 5.372], [10.611, 6.652, 8.225], [8.783, 3.791, 8.189], [1.746, 8.057, 9.815], [6.336, 9.776, 9.944], [8.734, 1.491, 6.725], [8.397, 1.227, 9.466], [2.048, 10.441, 1.477], [4.942, 2.103, 2.128], [6.707, 7.182, 5.185], [2.219, 5.221, 1.652], [3.44, 2.848, 4.838], [7.554, 9.536, 1.901], [7.816, 6.478, 7.528], [5.708, 3.463, 6.946], [7.967, 4.529, 10.715], [7.839, 3.686, 2.488], [4.361, 7.95, 4.121], [9.482, 9.293, 7.623], [5.186, 6.134, 7.91]], "Sn": [[1.12, 6.753, 2.391], [0.937, 3.644, 1.364], [9.033, 4.83, 3.62], [0.199, 8.585, 8.73], [8.808, 1.871, 2.685], [8.305, 8.087, 6.411]], "Zn": [[3.422, 6.387, 4.959], [2.902, 9.231, 10.811], [7.628, 0.406, 5.659], [7.667, 6.249, 0.876], [5.695, 8.932, 0.756], [1.621, 4.401, 9.457], [4.256, 3.667, 3.255]]}}, "structure_relaxed_by_dft": {"cubic_cell_side_angstrom": 10.831, "positions_angstrom": {"In": [[3.162, 9.367, 3.14], [9.939, 0.54, 8.103], [6.424, 5.336, 6.238], [3.173, 7.201, 8.269], [5.483, 8.934, 5.607], [4.944, 10.478, 8.503], [2.241, 10.107, 6.506], [6.085, 0.349, 2.782], [6.376, 7.615, 8.964], [4.539, 4.22, 8.628], [3.298, 1.295, 1.125], [3.921, 6.247, 0.683], [2.105, 1.465, 8.94], [2.072, 3.697, 6.146], [0.857, 1.349, 4.079], [9.738, 3.232, 6.265], [9.008, 5.707, 9.101], [6.379, 3.306, 0.895], [8.805, 8.508, 3.311], [5.9, 6.487, 3.28], [4.753, 1.678, 5.872], [8.044, 10.476, 10.812], [7.126, 2.373, 8.163], [0.063, 10.126, 1.353], [9.486, 2.978, 10.142], [0.57, 6.666, 6.054]], "O": [[7.352, 1.374, 4.034], [8.068, 6.484, 2.795], [1.702, 6.969, 4.237], [0.272, 4.67, 5.739], [3.207, 5.487, 9.701], [5.832, 7.125, 1.315], [5.696, 2.886, 9.738], [2.645, 5.808, 6.636], [10.645, 5.16, 2.501], [7.461, 1.325, 1.219], [0.146, 2.198, 8.858], [4.934, 5.154, 4.546], [1.91, 2.382, 2.613], [4.429, 7.941, 9.991], [6.178, 0.752, 7.141], [8.067, 7.312, 10.163], [10.568, 8.199, 2.147], [9.964, 2.893, 3.994], [6.672, 8.927, 7.348], [2.215, 2.712, 10.798], [7.85, 9.481, 4.947], [4.945, 10.736, 4.621], [10.044, 9.862, 10.321], [4.587, 10.154, 1.772], [3.503, 0.2, 10.027], [0.783, 1.919, 6.069], [9.66, 7.407, 5.057], [1.443, 8.253, 7.044], [3.433, 0.835, 7.309], [1.029, 10.505, 8.253], [2.66, 3.381, 8.121], [4.0, 8.988, 7.21], [5.036, 4.751, 1.768], [2.727, 7.824, 1.653], [10.051, 0.22, 3.028], [0.057, 4.602, 10.508], [10.193, 2.295, 1.18], [1.913, 10.364, 4.484], [8.2, 4.526, 5.372], [10.611, 6.651, 8.211], [8.771, 3.793, 8.179], [1.743, 8.054, 9.813], [6.335, 9.763, 9.937], [8.733, 1.491, 6.718], [8.39, 1.225, 9.458], [2.04, 10.443, 1.484], [4.934, 2.099, 2.125], [6.709, 7.172, 5.183], [2.222, 5.212, 1.648], [3.431, 2.84, 4.831], [7.542, 9.534, 1.901], [7.823, 6.471, 7.53], [5.697, 3.452, 6.939], [7.947, 4.528, 10.706], [7.832, 3.691, 2.487], [4.368, 7.939, 4.107], [9.485, 9.294, 7.599], [5.193, 6.125, 7.912]], "Sn": [[1.123, 6.749, 2.379], [0.934, 3.64, 1.368], [9.024, 4.832, 3.619], [0.205, 8.586, 8.719], [8.792, 1.871, 2.694], [8.303, 8.079, 6.406]], "Zn": [[3.429, 6.377, 4.955], [2.907, 9.227, 10.808], [7.625, 0.398, 5.663], [7.67, 6.249, 0.874], [5.696, 8.927, 0.767], [1.613, 4.396, 9.46], [4.252, 3.662, 3.251]]}}, "run_times": ["r²SCAN response to a field in our DFT code, 4 runs (97 to 102 atoms): 29 to 33 s each on one H100."]}